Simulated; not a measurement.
{"formula": "Al2O3", "space_group": "Pna2_1", "property": "point defect", "of": {"defect": "C on O's site", "site": ["O", "4a", 0.0204, 0.8243, 0.1288]}, "method": {"name": "DD-RSH-CAM supercell at one k-point, with the atoms held where r²SCAN left them after a search in PBEsol, and corrected for its size", "program": "VASP 6.6.1, with our DFT code for the band gap and the permittivities, and pydefect 0.10.1 for the correction", "known_error": "Four deep acceptors' levels were 0.4 to 1.2 eV deeper than measured."}, "notes": ["In our tests on nine oxides of Zn, Cd or main-group metals, DD-RSH-CAM's gap was always wider than the measured one, by 0.7 eV on average. So this gap may be too wide, and levels may lie nearer one edge or both than is given.", "The remaining notes are on the crystal's structure and ground state.", "A real form can lie above another if it is made at high pressure or temperature. DFT can also misrank two forms, as r²SCAN puts rutile above anatase, and hcp Co above bcc.", "The gap in r²SCAN is typically 20 to 30% too narrow, by our tests."], "caution": "Some of these results are doubtful; see the notes after them.", "structure": {"cell": {"a": 4.837, "b": 8.312, "c": 8.937}, "sites": [["Al", "4a", 0.1732, 0.0305, 0], ["Al", "4a", 0.1837, 0.66, 0.0098], ["Al", "4a", 0.1861, 0.346, 0.7881], ["Al", "4a", 0.177, 0.3476, 0.2007], ["O", "4a", 0.0204, 0.8243, 0.1288], ["O", "4a", 0.0216, 0.4881, 0.6353], ["O", "4a", 0.0186, 0.1685, 0.1411], ["O", "4a", 0.1567, 0.6686, 0.3742], ["O", "4a", 0.157, 0.999, 0.4054], ["O", "4a", 0.1567, 0.3388, 0.3997]], "relaxed_in": "r²SCAN", "starting_structure": "a measured one from the Crystallography Open Database"}, "values": {"host_band_gap_eV": 9.08, "stable_charges": null, "transition_levels": [{"charges": "+4/+3", "above_valence_band_eV": 3.3, "below_conduction_band_eV": 5.78}, {"charges": "+3/+1", "above_valence_band_eV": 3.9, "below_conduction_band_eV": 5.17}, {"charges": "+1/-1", "above_valence_band_eV": null, "below_conduction_band_eV": null}, {"charges": "-1/-2", "above_valence_band_eV": 5.71, "below_conduction_band_eV": 3.36}]}, "ground_state": {"method": "r²SCAN", "program": "our DFT code", "energy_above_hull_meV_per_atom": 25, "magnetic_order": "none"}, "notes_on_the_results": {"notes": ["Charges from +4 to −2 were calculated, in a supercell of 80 atoms whose images lie 9.6 Å apart. There, at one mean-value k-point, away from Γ, VASP relaxed 24 defect structures with PBEsol, and then, with r²SCAN, the best at each charge that the defect held. A relaxation stops, often at its first step in the second functional, once it is predicted to gain under 4 meV more in the first or 8 meV in the second, and that gain is counted. One that runs out of steps may have up to 50 meV left. The size correction (after Kumagai and Oba) uses a static permittivity of 11.0 to 11.5 by axis. Of three sites it is on the one that is lowest at a charge of −2, by 0.58 and 1.40 eV in PBEsol. Its other charges were started only there, and on another site its levels may differ. Of the six sites that O has, only three were calculated.", "VASP then ran DD-RSH-CAM on seven of the defect's structures and on the perfect cell, with the atoms held. Those are the states that were stable in r²SCAN or might become so, and the hybrid hasn't tested any other charge. The valence-band top is the perfect cell's highest level, moved by r²SCAN's step from its k-point to the true top, and the gap of 9.1 eV is DD-RSH-CAM's by our DFT code. DD-RSH-CAM's share of exact exchange falls from 100% at short range to 33% at long range, which is the inverse of the crystal's electronic permittivity, and is half way between at 0.3 Å.", "The study in r²SCAN has these doubts. The closed shell at a charge of 0 came out unstable beside a stable open one, from whose structure it wasn't started. So a lower form or spin of it may have been missed, and its energy and levels aren't settled. That charge may be the lowest in mid-gap, so the energy there isn't settled. The hybrid ran only on its structures, so a level beside a charge of 0 isn't settled here either.", "As the Fermi level rises through the gap, the defect's charge seems to go from +4 to +3, then +1, then −1, then −2. (+4/+3) lies 3.30 eV above the valence-band top and 5.78 eV below the conduction-band bottom. (+3/+1) lies 3.90 eV above the valence-band top and 5.17 eV below the conduction-band bottom. It takes more than one electron at once, but there the charge +2 lies 0.01 eV higher, so near that a negative U isn't shown. (+1/−1) isn't settled, and came out 4.25 eV above the valence-band top and 4.83 eV below the conduction-band bottom. It takes more than one electron at once (negative U), and there the charge 0 lies 0.29 eV higher. (−1/−2) lies 5.71 eV above the valence-band top and 3.36 eV below the conduction-band bottom.", "Counting from the valence-band top, the study from r²SCAN's energies, in HSE06's gap of 7.0 eV, has (+4/+3) at 1.73 eV; (+3/+2) at 2.33 eV; (+2/+1) at 2.40 eV; (+1/−1) at 2.81 eV; (−1/−2) at 4.42 eV. That puts (+4/+3) 5.27 eV, (+3/+2) 4.66 eV, (+2/+1) 4.60 eV, (+1/−1) 4.19 eV and (−1/−2) 2.58 eV below HSE06's conduction-band bottom. Not all of that study's levels are settled.", "At a charge of −2, it has 5 Al at 1.92 to 2.05 Å, where O had 5 Al at 1.90 to 2.24 Å. At a charge of −1, with one unpaired electron and 60% of the atoms' spin on one C, it has 5 Al at 1.97 to 2.13 Å, where O had 5 Al at 1.90 to 2.24 Å. At a charge of +1, with one unpaired electron and 68% of the atoms' spin on one C, it has 1 O at 1.59 Å and 3 Al at 2.06 to 2.12 Å, where O had 5 Al at 1.90 to 2.24 Å (of which 2 Al are now 2.61 to 2.65 Å away), and lies 0.7 Å off the site. At a charge of +3, with one unpaired electron and 64% of the atoms' spin on one C, it has 2 O at 1.45 Å and 2 Al at 2.21 to 2.40 Å, where O had 5 Al at 1.90 to 2.24 Å (of which 3 Al are now 2.83 to 3.58 Å away), and lies 1.5 Å off the site. At a charge of +4, it has 2 O at 1.33 Å and 2 Al at 2.11 to 2.37 Å, where O had 5 Al at 1.90 to 2.24 Å (of which 3 Al are now 3.11 to 3.64 Å away), and lies 1.6 Å off the site.", "At a charge of +4, DD-RSH-CAM leaves a force of 1.6 eV/Å, net of any in the perfect cell, on an atom, so that state might gain up to some tenths of an eV by relaxing.", "No charge more positive than +4 was calculated, though it may reach one, so a level may be missing. Only the nearest neighbours are listed, so longer bonds may be left out.", "The remaining notes are on the crystal's structure and ground state.", "The crystal lies 25 meV per atom above another structure of this formula, a measured one (COD 2300448) in space group R-3c."]}, "run_times": {"this_property": ["Our DFT code, r²SCAN DFPT permittivity and Born charges with their ground state (40 atoms, 24 k-points, further k-points of its own for the field's response): 20 s on 16 vCPUs (AMD EPYC).", "Our DFT code, RPA@r²SCAN dielectric matrix at one q-point with its ground state (40 atoms, 2 k-points, 1,499 empty bands, 150 eV screening cutoff): 49 s on 16 vCPUs (AMD EPYC).", "Our DFT code, DD-RSH-CAM single point (40 atoms, 16 k-points): 92 s on 16 vCPUs (AMD EPYC).", "Our DFT code, r²SCAN single point (40 atoms, 24 k-points): 17 s on 4 vCPUs (AMD EPYC).", "Our DFT code, HSE06 single point (40 atoms, 16 k-points): 67 s on 16 vCPUs (AMD EPYC).", "Our DFT code, r²SCAN single point with band energies (40 atoms, 54 k-points, bands at 4 k-points): 10 s on 16 vCPUs (AMD EPYC).", "Our DFT code, r²SCAN DFPT Γ-point phonons, permittivity and Born charges with their ground state (40 atoms, 24 k-points, further k-points of its own for the field's response): 94 s on 16 vCPUs (AMD EPYC).", "pydefect, finite-size charge corrections, 32 runs: 1 to 3 s each on 4 vCPUs, summing to 73 s.", "Its runs, timed or not, include those on the perfect crystal, and the semilocal search for the defect's structures."]}}